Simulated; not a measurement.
{"formula": "Sc2NiAs2", "space_group": "P6_3mc", "property": "orbital make-up of the electronic states", "method": {"name": "r²SCAN, with Löwdin's projections of the states", "program": "our DFT code", "known_error": "In our tests on 61 crystals, our DFT code and VASP agreed within 0.05 eV on a centre and 1 point on a share nine times in ten, but another choice of orbitals often changes a share by 10 to 60% of itself, and typically moves a centre by 0.1 eV, or by 0.3 for an early metal's d and 0.7 for a metal's p."}, "notes": ["Our DFT code projects the states on free atoms' orbitals, made orthogonal by Löwdin's method, and our own script averages over energy, so counts and shares are approximate.", "A shell's centre is the mean energy of the middle 80% of its filled states, over all its element's atoms, and its marks are the means around their 10% and 90% points. Its count includes its share of the bonds, so a formally empty shell has one too.", "Energies are from the Fermi level, and states are counted down to −12 eV, or −17 for Sc 3d, As 4s and As 4p. A shell may have gaps between its marks, so its centre is a mean and needn't be a level. Weight in a distant band can pull a mark far out, and the centre too.", "Densities of states are of both spins, and are converged to about 5%, except beside narrow peaks and in dips. Those at the Fermi level are averaged over about 0.1 eV, so beside a steep edge they take in its tail.", "The rest of the states lies in shells that aren't named, such as most elements' outer s, or in no orbital, as between the atoms. Most metals' empty p shells aren't projected on, so their neighbours' counts and shares take in part of that weight.", "The d shell of Sc is wide enough to take in part of the neighbours' states, so its weight in the filled states and at the Fermi level can be too high."], "caution": "Some of these results are doubtful; see the notes after them.", "values": {"filled_shells": {"Sc 3d": {"electrons_per_atom": 1.9, "centre_eV": -3.08, "lower_mark_eV": null, "upper_mark_eV": -1.1}, "Ni 3d": {"electrons_per_atom": 8.9, "centre_eV": -2.51, "lower_mark_eV": -4.3, "upper_mark_eV": -1.4}, "As 4s": {"electrons_per_atom": 1.6, "centre_eV": -11.94, "lower_mark_eV": -12.7, "upper_mark_eV": -10.0}, "As 4p": {"electrons_per_atom": 4.1, "centre_eV": -3.96, "lower_mark_eV": -5.9, "upper_mark_eV": -1.8}}, "states_at_the_fermi_level_per_eV_per_atom": 0.11, "mean_states_per_eV_per_atom_in_ranges_from_the_fermi_level": {"−1.5 to 0 eV": 0.34, "−0.3 to 0 eV": 0.04, "0 to 0.3 eV": 0.69, "0 to 1.5 eV": 0.63}, "shares_at_the_fermi_level_percent": {"Sc 3d": 57, "Ni 3d": 25, "As 4p": 12, "the rest": 6}, "states_at_the_fermi_level_per_eV_per_atom_of_its_element": {"Sc 3d": 0.16, "Ni 3d": 0.13, "As 4s": 0.001, "As 4p": 0.032}}, "structure": {"cell": {"a": 3.994, "c": 12.684}, "sites": [["Sc", "2b", "1/3", "2/3", 0], ["Sc", "2b", "1/3", "2/3", 0.2676], ["Ni", "2a", 0, 0, 0.099], ["As", "2a", 0, 0, 0.3924], ["As", "2b", "1/3", "2/3", 0.644]], "relaxed_in": "r²SCAN", "starting_structure": "a calculated one, made by putting other elements into a structure from the Materials Project or the Crystallography Open Database and relaxing it with the learned potential PET-OMat"}, "ground_state": {"method": "r²SCAN", "program": "our DFT code", "energy_above_hull_meV_per_atom": 10, "magnetic_order": "none"}, "notes_on_the_results": {"notes": ["Part of Sc 3d lies far down, among the s bands, which pull its lower mark down to −7.9 eV, so that isn't given as a value.", "Averaged over about 0.1 eV, the curve that gives the ranges' means has 0.244 at its own Fermi level, so the figures at the Fermi level depend much on how the states are smeared and sampled.", "Within 1.5 eV of the Fermi level the density of states, per eV and atom and averaged over about 0.1 eV, is highest (1.01) at +1.40 eV. Within 1.5 eV of the Fermi level it is lowest (0.038) at −0.15 eV."]}, "run_times": {"this_property": ["Our DFT code, r²SCAN single point with density of states (10 atoms, 300 k-points, 2,166-point k-mesh for the density of states): 30 s on 16 vCPUs (AMD EPYC)."]}}